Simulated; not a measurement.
{"formula": "Ca2SiO4", "space_group": "Pnma", "property": "point defect", "of": {"defect": "Al on Si's site"}, "method": {"name": "r²SCAN supercell at one k-point, searched from several starting structures in PBEsol, relaxed in VASP, given its energies by single points in our DFT code, corrected for its size, and set against HSE06's band edges, with VASP's changes of energy in a larger supercell of 280 atoms", "program": "VASP 6.6.1 for the supercells' structures, with our DFT code for their energies, our DFT code for the band edges and the permittivity, and pydefect 0.10.1 for the correction", "known_error": "Twenty-four acceptors' levels were 0.26 eV from measured ones on average, and mostly too deep, and localised holes were up to 0.8 eV too deep; formation energies were 0.5 eV off for Schottky and Frenkel pairs, nearly all in halides, and a like calculation of neutral oxygen vacancies was 0.8 eV off; those tests had no larger supercell, with which 21 acceptors' error fell from 0.22 to 0.16 eV. All those tests but the oxygen vacancies' had VASP's energies for the supercells, and not our DFT code's. The cells weren't relaxed again in our DFT code, which would usually change the energies only slightly. A capture's relaxation and emission peak are more sensitive to that."}, "notes": ["Charges from +1 to −1 were calculated, in a supercell of 112 atoms whose images lie 12.2 Å apart. There, at one mean-value k-point, away from Γ, VASP relaxed 15 defect structures with PBEsol, and then, with r²SCAN, the best at each charge that the defect held. A relaxation stops, often at its first step in the second functional, once it is predicted to gain under 4 meV more in the first or 8 meV in the second, and that gain is counted. One that runs out of steps may have up to 50 meV left. The size correction (after Kumagai and Oba) uses a static permittivity of 7.2 to 8.1 by axis.", "The remaining notes are on the crystal's structure and ground state.", "The gap in r²SCAN is typically 20 to 30% too narrow, by our tests."], "caution": "Some of these results are doubtful; see the notes after them.", "values": {"host_band_gap_eV": 5.93, "stable_charges": [0, -1], "further_charges_may_be_stable": true, "transition_levels": [{"charges": "0/-1", "above_valence_band_eV": 1.86, "below_conduction_band_eV": 4.07, "kind": "hole localised at the defect"}], "formation_energy_with_fermi_level_at_valence_band_top_eV": {"+1": 1.44, "0": 1.18, "-1": 3.04}, "formation_energy_with_fermi_level_in_mid_gap_eV": 0.07, "growth_for_these_energies": {"favours_the_defect": "most", "chemical_potentials_from_elements_at_0_K_eV": {"Al": -6.8, "Si": -8.21}, "in_equilibrium_with": ["O₂ gas at 1000 K and 1 bar", "solid CaO from the Materials Project", "solid Ca₂Al₂O₅ from the Materials Project"]}, "unpaired_electrons": {"0": 1, "-1": 0}, "capture_of_a_carrier": {"charge_before": 0, "captures": "electron", "zero_phonon_line_eV": 4.07, "relaxation_energy_eV": 1.3, "mean_phonon_energy_meV": 60, "huang_rhys_factor": 21.5, "classical_barrier_to_nonradiative_capture_eV": 1.47, "emission_peak_if_radiative_eV": 2.77, "emission_width_at_300_K_eV": 0.73}}, "structure": {"cell": {"a": 11.206, "b": 6.748, "c": 5.075}, "sites": [["Ca", "4a", 0, 0, 0], ["Ca", "4c", 0.2193, 0.25, 0.4903], ["Si", "4c", 0.4036, 0.25, 0.9272], ["O", "4c", 0.0391, 0.25, 0.7028], ["O", "4c", 0.4073, 0.25, 0.2475], ["O", "8d", 0.1623, 0.5555, 0.297]], "relaxed_in": "r²SCAN", "starting_structure": "a measured one from the Crystallography Open Database"}, "ground_state": {"method": "r²SCAN", "program": "our DFT code", "energy_above_hull_meV_per_atom": 0, "magnetic_order": "none"}, "notes_on_the_results": {"notes": ["Aligned by the mean electrostatic potential, HSE06's valence-band top lies 0.79 eV below r²SCAN's, and its conduction-band bottom 0.34 eV above r²SCAN's, whose gap is 4.80 eV with the supercell's settings. Unless it is said below, a deep level stays put while those edges move, so its depth changes by that edge's shift.", "The formation energies and levels are from single points in our DFT code with r²SCAN, at the same k-point, on the structures that VASP relaxed: the perfect cell's and the defect's at charges of +1, 0 and −1, and also as the trapped hole distorts it. The elements' energies are our DFT code's too, as the chemical potentials are. The structures, the spins, the orbitals that decide which states count, the changes in the larger supercell and the relaxation that follows a capture are VASP's. So are r²SCAN's own gap and band edges above, and the energy by which the perfect crystal traps a carrier, which therefore compares only roughly with the energies here.", "With r²SCAN, VASP also relaxed the states that are stable or nearly so in a larger supercell, of 280 atoms whose images lie 16.6 Å apart, and corrected them likewise. That changed their energies by 0.00 eV at 0 with the hole trapped and +0.01 eV at −1. The results include those changes, while the structures, the relaxation that follows a capture and any other state's energy are the first cell's. Counting from the valence-band top, the first cell alone gave (0/−1) at 1.86 eV.", "At the level (0/−1) the hole is localised on a single O (one with 1 Al and 3 Ca neighbours). Its energy is taken from the orbital that it empties, in the distorted cell with that orbital filled, since r²SCAN would spread it out, and moves with the valence-band top from r²SCAN to HSE06. It isn't known whether the defect can turn positive, since no starting structure put a second hole into the first one's distortion.", "At a charge of −1, it has 4 O at 1.74 to 1.79 Å, where Si had 4 O at 1.63 to 1.66 Å. At a charge of 0 the defect has the localised hole. 65% of its orbital is on one O, with 25% on another O nearby. The first O's bond to Al, of 1.77 Å, lengthens by 0.03 Å, and its 3 bonds to Ca, of 2.27 to 2.36 Å, lengthen by between 0.06 and 0.21 Å.", "At a charge of +1 it or the atoms near it can rearrange, but the best such structure that was found misses being stable by 0.26 eV where it comes nearest: it has 4 O at 1.67 to 1.80 Å, where Si had 4 O at 1.63 to 1.66 Å, and lies 0.4 Å off the site, and two O have formed a bond of 1.56 Å.", "At a charge of 0 the defect can capture an electron from the conduction-band bottom, which frees 4.07 eV. The atoms then move, by 2.3 amu^½ Å in mass-weighted distance, and give 1.30 eV to phonons, so the emission peaks at 2.77 eV. Of that relaxation, 0.38 eV is the correction for the cell's size, mostly for the ions' polarisation beyond it. The motion and its forces are only those within the cell. By the forces that set off that motion, the phonons' mean energy is 60 meV, and so the Huang–Rhys factor is 22. That makes the band 0.66 eV wide at half its height in the cold, and 0.73 eV at 300 K. The two states' parabolas cross 1.5 eV up, which is the classical barrier to capture without light. Any error in HSE06's gap passes into these energies. Stiff modes rule the phonons' mean energy, so the Huang–Rhys factor is a lower bound. In our tests in GaN, this method's emission peaks were 0.15 to 0.9 eV too low.", "By this method a hole also traps itself in the perfect crystal, by 0.75 eV, so no more than the rest of its depth binds it to the defect.", "O₂ is taken as no richer than at 1000 K and 1 bar, and all else is at 0 K. With the Fermi level less than 2.89 eV below the conduction-band bottom its energy is below zero, so it would form until it had pushed the Fermi level back.", "Only the nearest neighbours are listed, so longer bonds may be left out. HSE06 often makes so wide a gap too narrow, by a few tenths of an eV or, in the widest, by over 2 eV, so levels may lie further from one edge or both than is given, and one just inside the true gap may be missed. The edges' error also passes into the formation energies of charged states, and of those with a shallow or localised carrier."]}, "run_times": {"this_property": ["Our DFT code, r²SCAN single point, 6 runs: from 14 s (28 atoms, 24 k-points) to 2.3 min (112 atoms, 1 k-point, spin-polarised) on 4 vCPUs, summing to 6.5 min.", "Our DFT code, HSE06 single point with band energies (28 atoms, 18 k-points, bands at 8 k-points): 2.5 min on 16 vCPUs (AMD EPYC).", "Our DFT code, r²SCAN single point with band energies, 2 runs (28 atoms, 64 k-points): 24 s (bands at 4 k-points) and 29 s (bands at 14 k-points) on 4 vCPUs.", "Our DFT code, r²SCAN DFPT Γ-point phonons, permittivity and Born charges with their ground state (28 atoms, 24 k-points, further k-points of its own for the field's response): 63 s on 16 vCPUs (AMD EPYC).", "pydefect, finite-size charge corrections, 23 runs: 2 to 4 s each on 4 vCPUs, summing to 59 s.", "Its runs, timed or not, include those on the perfect crystal, and any on an element, but not those behind its hull of competing phases."]}}